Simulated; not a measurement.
{"material": "amorphous SiO₂/largely crystalline HfO₂ with an oxide layer of 50% Lu and 50% Sc", "family": "dipole layers between amorphous silica and largely crystalline hafnia", "design": {"dopant": "Sc", "codopant": "Lu", "share": 50}, "added_cations_1e14_per_cm2": {"Lu": 3.63, "Sc": 3.63}, "method": "Learned potentials made this structure. NEP89 quenched the two films, and PET-MAD relaxed them, and then, with every mass set to 25 u, melted the middle of the stack at 5000 K, held it at 3200 K for 4.5 ps, cooled it to 1400 K in 9 ps and then to 100 K, and relaxed it. r²SCAN at 500 eV (PAW, Γ point, dipole correction) then relaxed it for up to 12 steps, towards 0.12 eV/Å. Atoms tagged 0 stayed where the potentials put them, and those tagged 2 moved as one body. The undoped stacks' and crystalline oxides' values were calculated beforehand in the DFT code, with the same PAW files. A threshold shift is the vacuum step of a blank, which is the same stack with a layer of HfO₂, less this stack's.", "check_against_measurements": "This method missed its check: for six elements, differences between mean shifts were 0.32 V off, where 0.25 was allowed and predicting no change gives 0.44. That supports a large change's direction, and not its size. The other quantities are unchecked. No measured shift was compared for Lu. Measured with Sc alone, in other stacks: −0.05 V for a whole film of its oxide, with fixed charge taken out (Adachi et al., ECS Transactions 11(4), 157, 2007).", "limits": "There is no silicon channel, gate metal or fixed charge, and the layer was put at the interface by hand. The potentials have no explicit long-range electrostatics. PET-MAD's energies favour large dipoles more than r²SCAN's do, so it probably exaggerates differences between layers. The slab's free faces can set its gap. The melt's height is fixed by an assumed volume for each oxide, which the added thickness mostly repeats.", "note": "This is one small glass. Its step scatters from glass to glass by 0.6 to 1.2 V, depending on the layer, so only the mean of many is a prediction. A state's shares are as the DFT code divides it among the atoms, and another division would give other shares.", "zero_of_the_shifts": "The blank only adds HfO₂ to HfO₂, which should shift nothing, yet its vacuum step lies 0.26 ± 0.05 V from that of the stack with no layer, for an unknown cause. So the zero of these shifts is unsure by about that much, and those from the blank were mostly more negative than the measured ones. This layer's mean shift is negative from the blank and positive from the stack with no layer, so the calculation doesn't show which way it moves a threshold.", "threshold_shift_of_all_cells_V": {"mean": -0.151, "standard_error": 0.079, "cells": 128, "mean_from_the_stack_with_no_layer": 0.113}, "r2SCAN": {"vacuum_step_hafnia_less_silica_eV": 0.107, "slab_gap_eV": 3.598, "highest_filled_state_shares": {"Si": 0.0, "O": 0.96, "Hf": 0.04, "Sc": 0.0, "Lu": 0.0}, "lowest_empty_state_shares": {"Si": 0.02, "O": 0.46, "Hf": 0.34, "Sc": 0.16, "Lu": 0.02}, "threshold_shift_V": -2.199, "largest_force_left_eV_per_angstrom": 0.76, "dopants": {"Lu": {"effective_coordination_number": 4.76, "oxygen_bond_angstrom": 2.175, "share_of_its_oxygens_on_Si": 0.42, "share_of_its_oxygens_on_Hf": 0.58}, "Sc": {"effective_coordination_number": 4.5, "oxygen_bond_angstrom": 2.051, "share_of_its_oxygens_on_Si": 0.4, "share_of_its_oxygens_on_Hf": 0.7}}, "Si_O_Si_bridges": 43, "oxygens_on_one_Si": 10, "O_O_bonds": 0}, "structure_from_the_learned_potentials": {"cell_angstrom": [10.5, 10.5, 29.0], "elements": "Si O Si Si Si O O O O Si O O Si O O O O O Si O O Si O O Si Si O Si O Si O O O O Si O O Si O Si O O O Si Si O Si Si Si O Si O O O Si O O O O O O O O Si O O O O O Si O O O Hf Hf Hf Hf Hf Hf O Hf O Hf O O O O O Hf Hf O O O O Hf O O O Hf O O O O O Hf O O O O Hf Hf Hf Hf O O O O O O O O Hf O Hf O O O Hf O O O O Hf O O O O Hf O Hf O O Hf O O Sc O O Sc Sc O Lu O O O O Lu O O Sc Lu Lu O O", "tags": "11110110001110111110001100100110001001000111100100111100011001000011011112122121111121212221122221111212121121221211221111211221112211222222122211111111111111111111", "positions_angstrom": [[10.04, 6.859, 11.397], [7.795, 10.144, 11.807], [6.372, 9.52, 11.201], [2.699, 7.926, 9.38], [8.864, 7.868, 6.439], [0.709, 3.993, 12.441], [4.199, 3.772, 12.57], [5.533, 2.681, 6.777], [7.373, 4.471, 6.137], [2.384, 2.802, 8.992], [2.189, 9.601, 12.666], [9.291, 3.9, 10.36], [5.308, 4.779, 11.961], [10.433, 10.126, 8.668], [5.514, 8.847, 12.402], [8.746, 1.165, 9.88], [9.28, 7.86, 10.36], [3.273, 1.628, 9.779], [7.968, 7.499, 9.48], [9.747, 3.645, 5.488], [7.304, 3.575, 8.581], [9.928, 2.061, 5.868], [5.149, 7.811, 14.924], [9.057, 5.993, 12.29], [4.35, 5.27, 8.897], [6.373, 3.944, 7.287], [2.268, 7.702, 10.89], [0.784, 9.171, 7.656], [3.167, 4.187, 8.778], [1.23, 0.414, 12.871], [0.48, 5.814, 10.578], [6.188, 0.344, 5.758], [8.029, 0.079, 7.603], [1.421, 7.861, 8.341], [0.321, 4.194, 10.919], [2.064, 2.247, 7.529], [4.922, 0.519, 8.111], [7.43, 2.826, 13.166], [10.311, 8.581, 6.518], [8.949, 4.845, 6.27], [3.718, 6.763, 8.976], [3.679, 2.118, 14.824], [5.709, 6.179, 12.853], [8.492, 4.544, 9.133], [4.175, 0.302, 9.494], [1.906, 10.106, 6.972], [2.13, 1.106, 6.396], [8.917, 0.814, 11.424], [5.07, 1.144, 6.61], [5.334, 5.141, 7.628], [5.924, 7.753, 13.534], [6.264, 1.834, 13.638], [5.333, 0.193, 10.686], [7.726, 5.907, 9.625], [7.746, 10.481, 5.998], [3.649, 1.097, 5.812], [9.071, 6.394, 5.764], [5.068, 5.064, 10.388], [8.57, 2.095, 12.307], [9.815, 1.931, 7.497], [0.899, 1.515, 5.397], [7.067, 7.887, 17.426], [9.45, 4.824, 7.826], [9.256, 0.728, 8.436], [8.181, 7.773, 7.924], [7.981, 8.925, 5.558], [3.37, 9.411, 9.388], [10.385, 0.27, 11.847], [8.751, 1.072, 5.28], [1.906, 8.019, 12.417], [6.748, 8.424, 10.066], [1.152, 3.182, 9.933], [1.436, 6.634, 20.142], [6.861, 8.994, 23.29], [6.772, 1.279, 15.859], [8.611, 6.409, 22.191], [5.108, 1.158, 22.189], [2.685, 1.732, 16.513], [5.108, 6.407, 22.192], [2.241, 1.641, 12.682], [6.921, 0.025, 19.576], [5.014, 6.466, 20.018], [7.84, 4.193, 16.71], [3.389, 2.928, 17.761], [1.607, 10.288, 23.66], [8.102, 3.633, 14.397], [10.364, 5.001, 21.712], [0.31, 3.365, 18.992], [10.36, 8.996, 23.291], [1.608, 6.408, 22.196], [10.356, 10.25, 21.707], [4.261, 7.249, 17.365], [3.397, 4.937, 15.395], [3.357, 10.245, 21.705], [10.36, 3.744, 23.293], [6.86, 2.271, 21.901], [1.607, 2.594, 23.716], [5.169, 1.035, 20.053], [8.834, 7.158, 16.823], [8.656, 2.351, 16.897], [2.39, 5.558, 18.126], [8.611, 7.845, 23.718], [10.467, 7.488, 18.106], [5.108, 10.286, 23.662], [6.852, 6.946, 19.324], [10.36, 7.526, 21.901], [10.141, 9.938, 18.806], [8.405, 0.569, 14.899], [8.607, 10.287, 23.666], [3.247, 7.077, 19.185], [8.61, 1.158, 22.191], [3.36, 8.994, 23.289], [0.49, 5.297, 18.877], [1.609, 7.848, 23.72], [7.535, 7.835, 13.71], [6.087, 3.185, 16.381], [6.861, 10.244, 21.705], [3.358, 7.52, 21.904], [5.145, 9.098, 19.119], [8.546, 1.212, 20.005], [1.74, 1.004, 19.987], [5.315, 9.105, 16.966], [10.359, 2.278, 21.898], [3.518, 0.014, 19.472], [9.528, 5.262, 17.418], [6.86, 7.521, 21.902], [8.606, 5.036, 23.663], [0.906, 9.183, 17.313], [3.692, 0.137, 17.437], [8.735, 6.454, 19.972], [5.109, 2.594, 23.715], [3.356, 4.993, 21.709], [10.44, 1.43, 19.201], [0.818, 0.852, 17.156], [6.857, 4.995, 21.707], [3.358, 2.271, 21.902], [5.107, 5.035, 23.665], [3.358, 3.742, 23.293], [8.611, 2.595, 23.718], [1.606, 1.16, 22.187], [2.311, 8.872, 18.904], [5.11, 7.845, 23.716], [6.86, 3.742, 23.291], [1.609, 5.037, 23.672], [6.729, 5.272, 18.039], [4.286, 1.698, 13.107], [9.769, 8.59, 15.836], [7.884, 8.775, 19.733], [9.86, 8.349, 19.944], [7.768, 5.621, 13.572], [6.787, 4.056, 12.239], [4.453, 4.585, 17.174], [2.125, 8.684, 15.936], [1.171, 2.831, 15.443], [0.241, 7.905, 12.478], [5.504, 10.358, 15.401], [9.176, 9.362, 13.971], [0.45, 0.268, 14.28], [2.569, 6.943, 13.357], [10.094, 1.668, 15.645], [3.216, 7.03, 15.362], [2.258, 3.807, 13.894], [6.732, 0.174, 17.576], [7.989, 5.9, 15.516]]}, "structure_after_r2SCAN": {"cell_angstrom": [10.5, 10.5, 29.0], "elements": "Si O Si Si Si O O O O Si O O Si O O O O O Si O O Si O O Si Si O Si O Si O O O O Si O O Si O Si O O O Si Si O Si Si Si O Si O O O Si O O O O O O O O Si O O O O O Si O O O Hf Hf Hf Hf Hf Hf O Hf O Hf O O O O O Hf Hf O O O O Hf O O O Hf O O O O O Hf O O O O Hf Hf Hf Hf O O O O O O O O Hf O Hf O O O Hf O O O O Hf O O O O Hf O Hf O O Hf O O Sc O O Sc Sc O Lu O O O O Lu O O Sc Lu Lu O O", "tags": "11110110001110111110001100100110001001000111100100111100011001000011011112122121111121212221122221111212121121221211221111211221112211222222122211111111111111111111", "positions_angstrom": [[9.891, 6.762, 11.452], [7.668, 9.99, 11.778], [6.229, 9.404, 11.178], [2.684, 7.918, 9.383], [8.864, 7.868, 6.439], [0.527, 3.781, 12.431], [3.913, 3.764, 12.485], [5.533, 2.681, 6.777], [7.373, 4.471, 6.137], [2.384, 2.802, 8.992], [2.038, 9.439, 12.832], [9.223, 3.82, 10.343], [5.069, 4.671, 11.936], [10.433, 10.126, 8.668], [5.285, 8.762, 12.34], [8.667, 1.107, 9.869], [9.19, 7.804, 10.402], [3.236, 1.608, 9.763], [7.911, 7.466, 9.47], [9.747, 3.645, 5.488], [7.304, 3.575, 8.581], [9.928, 2.061, 5.868], [4.641, 7.705, 14.809], [8.866, 5.955, 12.355], [4.35, 5.27, 8.897], [6.373, 3.944, 7.287], [2.149, 7.732, 10.861], [0.784, 9.171, 7.656], [3.167, 4.187, 8.778], [0.998, 0.23, 12.9], [0.37, 5.735, 10.663], [6.188, 0.344, 5.758], [8.029, 0.079, 7.603], [1.421, 7.861, 8.341], [0.242, 4.094, 10.92], [2.064, 2.247, 7.529], [4.922, 0.519, 8.111], [7.116, 2.643, 13.164], [10.311, 8.581, 6.518], [8.949, 4.845, 6.27], [3.718, 6.763, 8.976], [3.32, 1.845, 14.94], [5.45, 6.085, 12.794], [8.483, 4.529, 9.125], [4.146, 0.297, 9.484], [1.906, 10.106, 6.972], [2.13, 1.106, 6.396], [8.758, 0.708, 11.411], [5.07, 1.144, 6.61], [5.334, 5.141, 7.628], [5.552, 7.619, 13.498], [5.899, 1.685, 13.563], [5.296, 0.131, 10.65], [7.698, 5.876, 9.599], [7.746, 10.481, 5.998], [3.649, 1.097, 5.812], [9.071, 6.394, 5.764], [5.062, 5.018, 10.352], [8.289, 1.948, 12.304], [9.815, 1.931, 7.497], [0.899, 1.515, 5.397], [6.408, 7.689, 17.269], [9.45, 4.824, 7.826], [9.256, 0.728, 8.436], [8.181, 7.773, 7.924], [7.981, 8.925, 5.558], [3.347, 9.404, 9.374], [10.245, 0.181, 11.784], [8.751, 1.072, 5.28], [1.78, 7.883, 12.412], [6.636, 8.322, 10.036], [1.114, 3.176, 9.883], [0.776, 6.372, 19.92], [6.093, 8.749, 23.058], [6.363, 1.062, 15.744], [7.843, 6.165, 21.959], [4.34, 0.913, 21.956], [2.074, 1.566, 16.456], [4.341, 6.163, 21.96], [2.092, 1.384, 12.768], [6.165, -0.168, 19.394], [4.308, 6.211, 19.8], [7.344, 3.97, 16.669], [2.825, 2.59, 17.83], [0.84, 10.044, 23.427], [7.814, 3.314, 14.469], [9.596, 4.756, 21.48], [-0.213, 3.135, 18.768], [9.592, 8.752, 23.059], [0.841, 6.163, 21.963], [9.588, 10.006, 21.474], [3.636, 7.18, 17.239], [3.149, 4.598, 15.402], [2.59, 10.001, 21.472], [9.592, 3.5, 23.06], [6.093, 2.026, 21.668], [0.839, 2.35, 23.484], [4.404, 0.828, 19.838], [8.204, 6.963, 16.778], [8.241, 2.068, 16.936], [1.867, 5.356, 17.887], [7.843, 7.601, 23.486], [9.856, 7.284, 17.982], [4.341, 10.042, 23.429], [6.13, 6.847, 19.171], [9.593, 7.282, 21.668], [9.436, 9.729, 18.54], [8.002, 0.356, 14.792], [7.84, 10.042, 23.433], [2.572, 6.888, 19.034], [7.843, 0.914, 21.958], [2.592, 8.749, 23.057], [-0.015, 5.039, 18.615], [0.841, 7.603, 23.487], [7.159, 7.688, 13.735], [5.651, 2.869, 16.361], [6.094, 9.999, 21.473], [2.591, 7.276, 21.671], [4.522, 8.889, 18.953], [7.794, 1.016, 19.757], [0.954, 0.783, 19.721], [4.654, 8.927, 16.812], [9.591, 2.034, 21.666], [2.716, -0.124, 19.302], [9.008, 5.043, 17.232], [6.092, 7.276, 21.669], [7.838, 4.792, 23.43], [0.297, 8.97, 17.134], [2.994, -0.175, 17.187], [7.986, 6.314, 19.725], [4.342, 2.35, 23.483], [2.588, 4.749, 21.477], [9.614, 1.252, 18.812], [0.198, 0.651, 16.927], [6.089, 4.75, 21.475], [2.591, 2.027, 21.669], [4.34, 4.791, 23.433], [2.59, 3.498, 23.06], [7.843, 2.35, 23.486], [0.839, 0.915, 21.955], [1.642, 8.674, 18.753], [4.342, 7.601, 23.483], [6.092, 3.498, 23.058], [0.841, 4.793, 23.439], [6.158, 5.055, 17.903], [4.049, 0.836, 13.549], [9.105, 8.397, 15.789], [7.198, 8.634, 19.564], [9.157, 8.198, 19.762], [7.465, 5.508, 13.52], [6.553, 3.943, 12.294], [4.015, 4.186, 17.266], [1.267, 7.991, 15.794], [0.752, 2.693, 15.303], [0.122, 7.794, 12.51], [4.947, 10.26, 15.062], [8.856, 9.152, 13.91], [0.109, 0.084, 14.245], [2.492, 6.746, 13.221], [9.607, 1.62, 15.417], [2.746, 6.639, 15.328], [2.174, 3.471, 13.771], [6.068, -0.05, 17.365], [7.378, 5.661, 15.468]]}, "run_times": ["melt and quench of 2 cells with the learned potential PET-MAD, 64 runs (164 atoms): 2,068 to 5,318 s each on 4 vCPUs (AMD EPYC, Intel Xeon).", "r²SCAN relaxation, 128 runs (164 atoms): 130 to 958 s each on 16 vCPUs (AMD EPYC, Intel Xeon).", "HSE06 single point, 4 runs (164 atoms): 495 to 709 s each on 16 vCPUs (AMD EPYC)."]}